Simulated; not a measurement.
{"material": "Ir(001) on CaTiO₃(001) (orthorhombic perovskite structure)", "family": "metal films on oxides and halides", "design": {"metal": "Ir(001)", "substrate": "CaTiO3(001)"}, "interface": "Ir(001) on CaTiO₃(001) (orthorhombic perovskite structure)", "metal_structure": "fcc", "model": "A clean film on a clean face, at 0 K. It is strained to a common cell with at least six of its atoms to a layer, and never to a smaller one or a multiple of that, even where the two lattices match, so it usually meets the face at many different sites. The work of adhesion is the work to part them, or twice the metal's surface energy if that is less. The contact angle follows from it by the Young–Dupré equation.", "method": "r²SCAN+rVV10 with PAW at 450 eV, in the DFT code. The learned potential PET-MAD searched for the face's reconstruction and the film's placing, and DFT relaxed the lowest that it found, with the ceramic's lower half held and the film's outer layers rigid. There is no dipole correction. Each material's crystal and surface energy, and an insulator's band edges, were calculated once beforehand, and aren't among this design's timed runs.", "check_against_measurements": {"summary": "The work of adhesion was compared with published wetting, mostly read at second hand (Harding 1970, Ogino 1973, Li 1992, Gladkikh 2015, and others). Nearly all is of liquid drops, whose works were divided by 0.78, the median ratio of the liquids' measured tensions to the calculated surface energies. On 46 pairs, changes were 0.73 J/m² off, against 0.84 for predicting none, but changes of substrate alone were no better than predicting none, and Fe, Co and Ni on silica came out about 1 J/m² too low. So the least change is supported only for a change of metal. A single contact angle, fitted to all pairs, does better, at 0.60. Pairs that reacted in the laboratory were left out, though some are allowed here, such as Ti on MgO. The angle was not scored, and the height and the barrier are unchecked. Three pairs that were found later, on Y₂O₃ and BaTiO₃, were missed by 0.4 to 0.6 J/m², and leave those figures nearly as they are. Only 16 of the listed crystals were compared, so the rest are unchecked, as are films of Sb, Bi and compounds.", "properties": {"work of adhesion": {"bar": "missed, with an error in a change of 0.73 J/m² where at most 0.45 was allowed, and 73% of signs right where 80% were needed", "least_change_taken_as_resolved": "0.8 J/m²"}}, "failed": {"a work of adhesion's change between two substrates": "an error in a change of 0.68 J/m², against a bar of 0.45 and 0.60 for predicting no change"}}, "known_limit": "The work to part is the strained film's, while the metal's surface energy is the unstrained one. The contact angle, the cap on the work of adhesion and any interface energy therefore mix the two, and may be biased where the strain changes the film's area by over 5%, as it does in this cell. The size of that bias wasn't calculated.", "warnings": ["A barrier below about 1 eV may be no barrier at all, since r²SCAN's Fermi level stops near its own conduction edge, which lies up to 0.8 eV below HSE06's.", "There is no Hubbard U, and no spin unless the metal is a magnet, so electrons that pass to the oxide's cations are poorly described."], "caution": "Some of these results are doubtful; see the notes after them.", "work_of_adhesion_J_per_m2": 1.34, "work_to_part_J_per_m2": 1.34, "work_to_part_before_sides_relax_J_per_m2": 1.85, "work_to_part_by_PET_MAD_J_per_m2": 1.26, "given_back_as_sides_relax_J_per_m2": {"film": 0.15, "ceramic": 0.35}, "contact_angle_degrees": 128, "metal_surface_energy_J_per_m2": 3.55, "ceramic_surface_energy_mean_of_both_faces_J_per_m2": 1.35, "first_layer_above_highest_ceramic_atom_angstrom": 1.92, "first_layer_to_nearest_ceramic_atom": {"Ir–O": {"least_angstrom": 2.04, "mean_angstrom": 2.58, "film_atoms": 6, "film_atoms_near_the_least": 3, "near_means_within_angstrom": 0.35}, "Ir–Ca": {"least_angstrom": 2.92, "mean_angstrom": 3.35, "film_atoms": 6, "film_atoms_near_the_least": 3, "near_means_within_angstrom": 0.35}, "Ir–Ti": {"least_angstrom": 2.93, "mean_angstrom": 3.44, "film_atoms": 6, "film_atoms_near_the_least": 2, "near_means_within_angstrom": 0.35}}, "in_the_top_angstrom_of_a_cell_of_the_bare_face": "4 O, 2 Ca and 2 Ti", "area_angstrom2": 41.3, "film_principal_strains": [0.0022, -0.0647], "angle_as_laid_between_film_shortest_in_plane_bond_and_face_shortest_repeat_degrees": 0.0, "k_mesh": [5, 4, 1], "electron_barrier_with_HSE06_edges_eV": 0.63, "ceramic_HSE06_gap_on_its_mesh_eV": 3.94, "barrier_range_over_the_middle_atoms_eV": 0.52, "barrier_definition": "The bulk's HSE06 conduction edge, lined up on the electrostatic potential at the slab's middle atoms, less the slab's r²SCAN+rVV10 Fermi level. The range is the span of those atoms' line-ups. That span is between single sites of a thin, relaxed slab, and isn't the mean's error. In 173 test designs the innermost atoms alone moved the mean by at most about 0.25 eV.", "bulk_HSE06_and_r2SCAN_edges_seconds_on_16_CPUs": 83, "crystals": ["CaTiO₃ is indexed in Pnma, with a = 5.435 Å, b = 7.608 Å, c = 5.350 Å, as DFT relaxed it. It started from the Crystallography Open Database's entry 1567488, which PET-MAD relaxed first."], "structure_relaxed_by_PET_MAD": {"cell_angstrom": [[5.435, 0.0, 0.0], [0.0, 7.608, 0.0], [0.0, 0.0, 28.822]], "elements": ["O", "O", "O", "Ca", "Ti", "Ti", "Ca", "O", "O", "O", "O", "O", "O", "Ca", "Ti", "Ti", "Ca", "O", "O", "O", "O", "O", "O", "Ca", "Ti", "Ti", "Ca", "O", "O", "O", "O", "O", "O", "Ca", "Ti", "Ti", "Ca", "O", "O", "O", "Ir", "Ir", "Ir", "Ir", "Ir", "Ir", "Ir", "Ir", "Ir", "Ir", "Ir", "Ir", "Ir", "Ir", "Ir", "Ir", "Ir", "Ir", "Ir", "Ir", "Ir", "Ir", "Ir", "Ir"], "positions_angstrom": [[4.517, 3.744, 5.5], [4.517, 0.058, 5.5], [2.549, 5.705, 5.98], [0.227, 1.901, 6.401], [3.031, 7.555, 6.432], [3.031, 3.855, 6.432], [0.188, 5.705, 6.199], [2.591, 1.901, 6.447], [1.121, 3.99, 7.495], [1.121, 7.42, 7.495], [3.794, 4.058, 8.058], [3.794, 7.352, 8.058], [5.297, 1.902, 8.684], [2.568, 5.705, 9.132], [0.14, 0.014, 9.054], [0.14, 3.789, 9.054], [2.972, 1.901, 9.134], [0.127, 5.705, 9.452], [1.579, 3.496, 10.22], [1.579, 0.308, 10.22], [4.288, 3.511, 10.714], [4.307, 0.291, 10.723], [2.837, 5.711, 11.43], [0.263, 1.909, 11.742], [2.858, 0.009, 11.859], [2.821, 3.804, 11.828], [5.292, 5.733, 11.731], [2.577, 1.9, 12.222], [1.033, 4.108, 12.834], [1.14, 7.253, 12.964], [3.824, 4.056, 13.408], [3.883, 7.383, 13.416], [5.354, 1.893, 14.157], [2.858, 5.721, 14.676], [0.26, 7.588, 14.528], [0.151, 3.791, 14.418], [3.023, 1.885, 14.502], [5.278, 5.747, 15.128], [1.754, 3.677, 15.25], [1.824, 0.183, 15.482], [6.539, 3.277, 17.176], [5.057, 0.869, 17.496], [5.095, 5.617, 17.384], [9.249, 3.247, 17.26], [7.784, 0.84, 17.447], [7.827, 5.635, 17.617], [6.414, 4.505, 19.495], [6.44, 1.99, 19.459], [6.412, -0.552, 19.365], [3.759, 4.521, 19.511], [3.681, 1.97, 19.48], [3.73, -0.55, 19.363], [5.081, 3.247, 21.405], [5.081, 0.711, 21.405], [5.081, 5.783, 21.405], [7.799, 3.247, 21.405], [7.799, 0.711, 21.405], [7.799, 5.783, 21.405], [6.44, 4.515, 23.322], [6.44, 1.979, 23.322], [6.44, -0.557, 23.322], [3.723, 4.515, 23.322], [3.723, 1.979, 23.322], [3.723, -0.557, 23.322]]}, "structure_relaxed_by_DFT": {"cell_angstrom": [[5.435, 0.0, 0.0], [0.0, 7.608, 0.0], [0.0, 0.0, 28.822]], "elements": ["O", "O", "O", "Ca", "Ti", "Ti", "Ca", "O", "O", "O", "O", "O", "O", "Ca", "Ti", "Ti", "Ca", "O", "O", "O", "O", "O", "O", "Ca", "Ti", "Ti", "Ca", "O", "O", "O", "O", "O", "O", "Ca", "Ti", "Ti", "Ca", "O", "O", "O", "Ir", "Ir", "Ir", "Ir", "Ir", "Ir", "Ir", "Ir", "Ir", "Ir", "Ir", "Ir", "Ir", "Ir", "Ir", "Ir", "Ir", "Ir", "Ir", "Ir", "Ir", "Ir", "Ir", "Ir"], "positions_angstrom": [[4.517, 3.744, 5.5], [4.517, 0.058, 5.5], [2.549, 5.705, 5.98], [0.227, 1.901, 6.401], [3.031, 7.555, 6.432], [3.031, 3.855, 6.432], [0.188, 5.705, 6.199], [2.591, 1.901, 6.447], [1.121, 3.99, 7.495], [1.121, 7.42, 7.495], [3.794, 4.058, 8.058], [3.794, 7.352, 8.058], [5.297, 1.902, 8.684], [2.568, 5.705, 9.132], [0.14, 0.014, 9.054], [0.14, 3.789, 9.054], [2.972, 1.901, 9.134], [0.127, 5.705, 9.452], [1.579, 3.496, 10.22], [1.579, 0.308, 10.22], [4.288, 3.512, 10.687], [4.308, 0.3, 10.7], [2.832, 5.718, 11.411], [0.258, 1.919, 11.743], [2.85, 0.016, 11.843], [2.812, 3.817, 11.817], [5.275, 5.736, 11.743], [2.588, 1.906, 12.193], [1.046, 4.122, 12.818], [1.132, 7.274, 12.93], [3.836, 4.078, 13.381], [3.886, 7.376, 13.399], [5.342, 1.903, 14.13], [2.81, 5.729, 14.647], [0.247, 7.624, 14.496], [0.138, 3.815, 14.414], [3.026, 1.897, 14.449], [5.315, 5.742, 15.083], [1.765, 3.64, 15.188], [1.844, 0.204, 15.4], [6.597, 3.267, 17.099], [5.084, 0.812, 17.444], [5.146, 5.609, 17.29], [9.301, 3.23, 17.162], [7.816, 0.788, 17.359], [7.868, 5.614, 17.543], [6.451, 4.475, 19.406], [6.479, 1.959, 19.366], [6.445, -0.587, 19.28], [3.79, 4.481, 19.424], [3.724, 1.944, 19.385], [3.763, -0.588, 19.287], [5.113, 3.215, 21.328], [5.113, 0.68, 21.328], [5.113, 5.751, 21.328], [7.83, 3.215, 21.328], [7.83, 0.68, 21.328], [7.83, 5.751, 21.328], [6.471, 4.483, 23.245], [6.471, 1.947, 23.245], [6.471, -0.588, 23.245], [3.754, 4.483, 23.245], [3.754, 1.947, 23.245], [3.754, -0.588, 23.245]]}, "notes_on_the_results": {"warnings": ["The first layer's atoms have moved sideways against one another by 0.7 Å in rms, so that layer has turned or rearranged under the rest of the film, and the results are for that structure. In PET-MAD this placing takes 1.26 J/m² to part, against a median of 0.82 for all 16."]}, "run_times": ["search of a film's placings with PET-MAD (64 atoms): 84 s on 16 vCPUs (AMD EPYC).", "r²SCAN+rVV10 relaxation of a slab, 5 runs (24 to 64 atoms): 29 to 508 s each on 16 vCPUs (AMD EPYC, Intel Xeon).", "r²SCAN+rVV10 levels of a slab (64 atoms): 196 s on 16 vCPUs (Intel Xeon)."]}